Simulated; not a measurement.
{"material": "In₀.₁₂₅Al₀.₇₅Ga₀.₁₂₅N/GaN on GaN(0001)", "family": "junctions of wurtzite nitrides and oxides", "design": {"substrate": "GaN", "face": "0001", "first": "In0.125Al0.75Ga0.125N", "second": "GaN"}, "junction": "In₀.₁₂₅Al₀.₇₅Ga₀.₁₂₅N/GaN on GaN(0001)", "substrate": "GaN", "face": "0001", "method": "VASP. Each layer is strained to the substrate's lattice and relaxed in r²SCAN+rVV10. Its band edges are HSE06's, plus the shift that spin–orbit coupling gives the valence edge in r²SCAN. A superlattice of the two, relaxed in r²SCAN, lines them up. An alloy's conduction edge is the centre of its lowest unfolded valley.", "check_against_measurements": {"summary": "Against ten measured wurtzite junctions, all with GaN or ZnO as one side, changes in the barrier for holes were worse than predicting none. That comes from ScAlN on GaN, which missed a second-hand value (Jin et al., 2020, as quoted by Lonergan et al., 2026) by 0.79 eV. Our DFT code gives the same barrier within 0.01, and the cause is unchecked. Scandium was left out of these rules after that was seen. The other nine missed by 0.07 on average, where their measured barriers average only 0.11 and none is over 0.25, so they miss the bar too. Of four barriers for electrons, two came out at about half the measured value, and one at over twice it. Larger barriers are unchecked, and the gaps weren't scored.", "properties": {"barrier for electrons": {"bar": "missed, with only four measured junctions against the six needed, which were 0.18 eV off on barriers that average 0.33", "least_change_taken_as_resolved": "0.35 eV"}, "barrier for holes": {"bar": "missed, with an error in a change of 0.25 eV, or 0.09 without one junction with scandium, where predicting no change has 0.17 and the bar is half of that", "least_change_taken_as_resolved": "0.35 eV"}}, "failed": {"barrier for holes, counting one junction with scandium, which was then left out of the family": "an error in a change of 0.25 eV, against a bar of 0.09 and 0.17 for predicting no change"}}, "limits": "The atoms are at rest and the interfaces abrupt. Each layer is taken as coherent and uniform, whether or not it could be grown so. This method's gaps are mostly too small, by up to about 0.3 eV in cubic III–V compounds, 0.5 in cubic II–VI ones and 0.9 in ZnO, so it can close a narrow gap that is really open. On this polar face the layers' polarisation gives them fields. The barriers are the steps at the interfaces, without those. An alloy's small cell can split its top valence bands without any strain, which lifts its valence edge. The small cell also mixes the valleys, so the conduction edge can lie 0.3 eV above the cell's lowest level, and is then uncertain by about 0.1. The line-up is the mean over two cuts of the alloy's cell, of which the first is shown.", "definition": "A barrier is the step in energy that a carrier meets in passing from the first layer into the second, as the mean of the superlattice's two interfaces. For electrons it is the second layer's conduction edge less the first's, and for holes the first layer's valence edge less the second's.", "barriers_eV": {"HSE06": {"electrons": -0.494, "holes": -0.365}, "HSE06 with spin–orbit coupling": {"electrons": -0.494, "holes": -0.368}}, "alignment_as_calculated": "of type I, with both carriers in the second layer", "fields_along_0001_in_the_superlattices_layers_MV_per_cm": [3.0, -2.5], "first_layer": {"material": "In0.125Al0.75Ga0.125N", "cell": "one special quasirandom structure of 32 atoms", "unstrained_a_by_Vegards_law_A": 3.167, "mean_strain_in_plane_percent": 0.47, "strain_along_growth_axis_percent": -0.08, "mean_tensile_stress_in_plane_GPa": 2.3, "mean_bond_lengths_A": {"Al–N": 1.907, "Ga–N": 1.958, "In–N": 2.098}, "band_gap_eV": {"HSE06": 4.083, "HSE06 with spin–orbit coupling": 4.084}, "HSE06_valleys_above_conduction_edge_eV": {"Γ": [0.0], "U": [1.59, 1.61, 1.58], "K": [2.04], "M": [2.38, 2.4, 2.32]}, "r2SCAN_splitting_of_top_two_valence_bands_by_strain_and_the_cells_low_symmetry_eV": 0.074, "structure_before_relaxing": {"cell_A": [[6.364, 0.0, 0.0], [-3.182, 5.511, 0.0], [0.0, 0.0, 10.149]], "symbols": ["In", "N", "Al", "N", "Al", "N", "Ga", "N", "Al", "N", "In", "N", "Al", "N", "Al", "N", "Ga", "N", "Al", "N", "Al", "N", "Al", "N", "Al", "N", "Al", "N", "Al", "N", "Al", "N"], "positions_A": [[0.0, 1.837, 1.269], [0.0, 1.837, 3.172], [1.591, 0.919, 3.806], [1.591, 0.919, 0.634], [0.0, 1.837, 6.343], [0.0, 1.837, 8.246], [1.591, 0.919, 8.881], [1.591, 0.919, 5.709], [-1.591, 4.593, 1.269], [-1.591, 4.593, 3.172], [0.0, 3.674, 3.806], [0.0, 3.674, 0.634], [-1.591, 4.593, 6.343], [-1.591, 4.593, 8.246], [0.0, 3.674, 8.881], [0.0, 3.674, 5.709], [3.182, 1.837, 1.269], [3.182, 1.837, 3.172], [4.773, 0.919, 3.806], [4.773, 0.919, 0.634], [3.182, 1.837, 6.343], [3.182, 1.837, 8.246], [4.773, 0.919, 8.881], [4.773, 0.919, 5.709], [1.591, 4.593, 1.269], [1.591, 4.593, 3.172], [3.182, 3.674, 3.806], [3.182, 3.674, 0.634], [1.591, 4.593, 6.343], [1.591, 4.593, 8.246], [3.182, 3.674, 8.881], [3.182, 3.674, 5.709]]}, "structure_after_relaxing": {"cell_A": [[6.364, 0.0, 0.0], [-3.182, 5.511, 0.0], [0.0, 0.0, 10.17]], "symbols": ["In", "N", "Al", "N", "Al", "N", "Ga", "N", "Al", "N", "In", "N", "Al", "N", "Al", "N", "Ga", "N", "Al", "N", "Al", "N", "Al", "N", "Al", "N", "Al", "N", "Al", "N", "Al", "N"], "positions_A": [[-0.011, 1.827, 1.24], [-0.0, 1.696, 3.358], [1.593, 0.898, 3.853], [1.696, 0.836, 0.593], [-0.002, 1.812, 6.378], [-0.035, 1.846, 8.288], [1.616, 0.914, 8.837], [1.599, 0.898, 5.773], [-1.599, 4.601, 1.21], [-1.716, 4.673, 3.114], [0.005, 3.719, 3.847], [-0.002, 3.82, 0.58], [-1.611, 4.586, 6.387], [-1.613, 4.549, 8.266], [-0.001, 3.694, 8.834], [0.003, 3.674, 5.97], [3.188, 1.832, 1.265], [3.185, 1.836, 3.269], [4.773, 0.897, 3.856], [4.664, 0.834, 0.531], [3.185, 1.842, 6.321], [3.218, 1.873, 8.218], [4.75, 0.911, 8.831], [4.766, 0.895, 5.77], [1.596, 4.61, 1.196], [1.719, 4.679, 3.103], [3.181, 3.7, 3.786], [3.181, 3.703, 0.612], [1.612, 4.589, 6.395], [1.611, 4.589, 8.283], [3.181, 3.669, 8.873], [3.18, 3.682, 5.716]]}}, "second_layer": {"material": "GaN", "cell": "four atoms", "unstrained_a_by_Vegards_law_A": 3.182, "mean_strain_in_plane_percent": 0.0, "strain_along_growth_axis_percent": -0.0, "mean_tensile_stress_in_plane_GPa": 0.0, "mean_bond_lengths_A": {"Ga–N": 1.947}, "band_gap_eV": {"HSE06": 3.224, "HSE06 with spin–orbit coupling": 3.223}, "HSE06_valleys_above_conduction_edge_eV": {"Γ": [-0.0], "U": [2.18, 2.18, 2.18], "K": [3.11], "M": [3.15, 3.15, 3.15]}, "r2SCAN_splitting_of_top_two_valence_bands_eV": 0.004, "structure_before_relaxing": {"cell_A": [[3.182, 0.0, 0.0], [-1.591, 2.756, 0.0], [0.0, 0.0, 5.181]], "symbols": ["Ga", "N", "Ga", "N"], "positions_A": [[0.0, 1.837, 1.295], [0.0, 1.837, 3.238], [1.591, 0.919, 3.886], [1.591, 0.919, 0.648]]}, "structure_after_relaxing": {"cell_A": [[3.182, 0.0, 0.0], [-1.591, 2.756, 0.0], [0.0, 0.0, 5.181]], "symbols": ["Ga", "N", "Ga", "N"], "positions_A": [[0.0, 1.837, 1.291], [0.0, 1.837, 3.243], [1.591, 0.919, 3.881], [1.591, 0.919, 0.652]]}}, "superlattice_before_relaxing": {"cell_A": [[6.364, 0.0, 0.0], [-3.182, 5.511, 0.0], [0.0, 0.0, 30.798]], "symbols": ["In", "N", "Al", "N", "Al", "N", "Ga", "N", "Al", "N", "In", "N", "Al", "N", "Al", "N", "Ga", "N", "Al", "N", "Al", "N", "Al", "N", "Al", "N", "Al", "N", "Al", "N", "Al", "N", "In", "N", "Al", "N", "Al", "N", "In", "N", "Ga", "N", "Al", "N", "Al", "N", "Al", "N", "Ga", "N", "Ga", "N", "Ga", "N", "Ga", "N", "Ga", "N", "Ga", "N", "Ga", "N", "Ga", "N", "Ga", "N", "Ga", "N", "Ga", "N", "Ga", "N", "Ga", "N", "Ga", "N", "Ga", "N", "Ga", "N", "Ga", "N", "Ga", "N", "Ga", "N", "Ga", "N", "Ga", "N", "Ga", "N", "Ga", "N", "Ga", "N"], "positions_A": [[-0.011, 1.827, 1.24], [-0.0, 1.696, 3.358], [1.593, 0.898, 3.853], [1.696, 0.836, 0.593], [-0.002, 1.812, 6.378], [-0.035, 1.846, 8.288], [1.616, 0.914, 8.837], [1.599, 0.898, 5.773], [-1.599, 4.601, 1.21], [-1.716, 4.673, 3.114], [0.005, 3.719, 3.847], [-0.002, 3.82, 0.58], [-1.611, 4.586, 6.387], [-1.613, 4.549, 8.266], [-0.001, 3.694, 8.834], [0.003, 3.674, 5.97], [3.188, 1.832, 1.265], [3.185, 1.836, 3.269], [4.773, 0.897, 3.856], [4.664, 0.834, 0.531], [3.185, 1.842, 6.321], [3.218, 1.873, 8.218], [4.75, 0.911, 8.831], [4.766, 0.895, 5.77], [1.596, 4.61, 1.196], [1.719, 4.679, 3.103], [3.181, 3.7, 3.786], [3.181, 3.703, 0.612], [1.612, 4.589, 6.395], [1.611, 4.589, 8.283], [3.181, 3.669, 8.873], [3.18, 3.682, 5.716], [-0.011, 1.827, 11.41], [-0.0, 1.696, 13.529], [1.593, 0.898, 14.024], [1.696, 0.836, 10.763], [-1.599, 4.601, 11.38], [-1.716, 4.673, 13.284], [0.005, 3.719, 14.018], [-0.002, 3.82, 10.75], [3.188, 1.832, 11.435], [3.185, 1.836, 13.44], [4.773, 0.897, 14.026], [4.664, 0.834, 10.701], [1.596, 4.61, 11.366], [1.719, 4.679, 13.273], [3.181, 3.7, 13.956], [3.181, 3.703, 10.783], [0.0, 1.837, 16.546], [-0.0, 1.837, 18.498], [1.591, 0.919, 19.136], [1.591, 0.919, 15.907], [0.0, 1.837, 21.727], [-0.0, 1.837, 23.679], [1.591, 0.919, 24.317], [1.591, 0.919, 21.088], [0.0, 1.837, 26.908], [-0.0, 1.837, 28.86], [1.591, 0.919, 29.498], [1.591, 0.919, 26.269], [-1.591, 4.593, 16.546], [-1.591, 4.593, 18.498], [-0.0, 3.674, 19.136], [0.0, 3.674, 15.907], [-1.591, 4.593, 21.727], [-1.591, 4.593, 23.679], [-0.0, 3.674, 24.317], [0.0, 3.674, 21.088], [-1.591, 4.593, 26.908], [-1.591, 4.593, 28.86], [-0.0, 3.674, 29.498], [0.0, 3.674, 26.269], [3.182, 1.837, 16.546], [3.182, 1.837, 18.498], [4.773, 0.919, 19.136], [4.773, 0.919, 15.907], [3.182, 1.837, 21.727], [3.182, 1.837, 23.679], [4.773, 0.919, 24.317], [4.773, 0.919, 21.088], [3.182, 1.837, 26.908], [3.182, 1.837, 28.86], [4.773, 0.919, 29.498], [4.773, 0.919, 26.269], [1.591, 4.593, 16.546], [1.591, 4.593, 18.498], [3.182, 3.674, 19.136], [3.182, 3.674, 15.907], [1.591, 4.593, 21.727], [1.591, 4.593, 23.679], [3.182, 3.674, 24.317], [3.182, 3.674, 21.088], [1.591, 4.593, 26.908], [1.591, 4.593, 28.86], [3.182, 3.674, 29.498], [3.182, 3.674, 26.269]]}, "superlattice_after_relaxing": {"cell_A": [[6.364, 0.0, 0.0], [-3.182, 5.511, 0.0], [0.0, 0.0, 30.798]], "symbols": ["In", "N", "Al", "N", "Al", "N", "Ga", "N", "Al", "N", "In", "N", "Al", "N", "Al", "N", "Ga", "N", "Al", "N", "Al", "N", "Al", "N", "Al", "N", "Al", "N", "Al", "N", "Al", "N", "In", "N", "Al", "N", "Al", "N", "In", "N", "Ga", "N", "Al", "N", "Al", "N", "Al", "N", "Ga", "N", "Ga", "N", "Ga", "N", "Ga", "N", "Ga", "N", "Ga", "N", "Ga", "N", "Ga", "N", "Ga", "N", "Ga", "N", "Ga", "N", "Ga", "N", "Ga", "N", "Ga", "N", "Ga", "N", "Ga", "N", "Ga", "N", "Ga", "N", "Ga", "N", "Ga", "N", "Ga", "N", "Ga", "N", "Ga", "N", "Ga", "N"], "positions_A": [[0.001, 1.829, 1.263], [0.002, 1.704, 3.372], [1.594, 0.908, 3.871], [1.697, 0.84, 0.579], [-0.002, 1.817, 6.379], [-0.035, 1.849, 8.278], [1.617, 0.916, 8.827], [1.601, 0.904, 5.776], [-1.6, 4.62, 1.24], [-1.717, 4.687, 3.13], [0.004, 3.727, 3.857], [0.001, 3.833, 0.651], [-1.61, 4.591, 6.387], [-1.613, 4.552, 8.256], [0.0, 3.698, 8.823], [0.004, 3.679, 5.968], [3.183, 1.838, 1.279], [3.184, 1.843, 3.276], [4.774, 0.907, 3.867], [4.669, 0.84, 0.579], [3.187, 1.847, 6.325], [3.22, 1.877, 8.21], [4.751, 0.913, 8.822], [4.766, 0.902, 5.769], [1.603, 4.62, 1.238], [1.722, 4.687, 3.126], [3.183, 3.707, 3.801], [3.183, 3.717, 0.657], [1.613, 4.594, 6.394], [1.613, 4.592, 8.27], [3.182, 3.673, 8.865], [3.182, 3.686, 5.717], [-0.01, 1.829, 11.388], [-0.001, 1.693, 13.495], [1.594, 0.893, 13.983], [1.697, 0.835, 10.744], [-1.598, 4.6, 11.361], [-1.715, 4.665, 13.256], [0.003, 3.712, 14.002], [-0.001, 3.822, 10.727], [3.19, 1.832, 11.415], [3.185, 1.832, 13.404], [4.771, 0.893, 13.989], [4.665, 0.833, 10.683], [1.596, 4.609, 11.348], [1.716, 4.671, 13.247], [3.181, 3.693, 13.924], [3.181, 3.704, 10.763], [-0.0, 1.788, 16.561], [-0.001, 1.808, 18.518], [1.593, 0.909, 19.151], [1.601, 0.887, 15.885], [-0.002, 1.832, 21.727], [-0.001, 1.837, 23.68], [1.586, 0.919, 24.314], [1.593, 0.914, 21.103], [-0.001, 1.848, 26.907], [0.0, 1.855, 28.875], [1.612, 0.921, 29.449], [1.586, 0.926, 26.268], [-1.617, 4.584, 16.592], [-1.607, 4.584, 18.537], [-0.001, 3.657, 19.126], [-0.0, 3.661, 16.107], [-1.588, 4.586, 21.728], [-1.59, 4.594, 23.681], [-0.001, 3.673, 24.311], [-0.002, 3.666, 21.089], [-1.594, 4.595, 26.885], [-1.596, 4.595, 28.832], [0.0, 3.71, 29.487], [-0.001, 3.678, 26.263], [3.181, 1.828, 16.528], [3.181, 1.828, 18.495], [4.769, 0.91, 19.151], [4.761, 0.886, 15.888], [3.18, 1.828, 21.742], [3.181, 1.835, 23.691], [4.775, 0.919, 24.314], [4.768, 0.914, 21.103], [3.181, 1.85, 26.878], [3.182, 1.861, 28.822], [4.752, 0.921, 29.449], [4.776, 0.926, 26.268], [1.616, 4.583, 16.595], [1.605, 4.584, 18.539], [3.181, 3.655, 19.168], [3.18, 3.668, 15.848], [1.585, 4.586, 21.728], [1.587, 4.594, 23.681], [3.181, 3.677, 24.304], [3.181, 3.663, 21.115], [1.592, 4.595, 26.885], [1.596, 4.595, 28.832], [3.182, 3.683, 29.486], [3.181, 3.683, 26.251]]}, "run_times": ["r²SCAN+rVV10 relaxation of a strained layer in VASP, 2 runs (4 to 32 atoms): 84 to 2,265 s each on 16 vCPUs (Intel Xeon).", "r²SCAN and HSE06 levels of a strained layer in VASP, 2 runs (4 to 32 atoms): 319 to 866 s each on 16 vCPUs (AMD EPYC, Intel Xeon).", "r²SCAN levels of a strained layer, without and with spin–orbit coupling, in VASP, 2 runs (4 to 32 atoms): 88 to 656 s each on 16 vCPUs (AMD EPYC, Intel Xeon).", "r²SCAN relaxation of the superlattice in VASP, 2 runs (96 atoms): 3,199 to 3,703 s each on 60 vCPUs (AMD EPYC, Intel Xeon)."]}